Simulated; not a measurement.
{"series": "The ions of MoCp(CO)3X, in the gas", "what_changes": "the ligand X", "about": "These values are gathered from the members' own records, and the series may have further members that aren't given here. A pair of members is compared in the methods that have both. The methods disagree on it if two put it in opposite orders, each by more than any stated margin, and it's otherwise too close to tell if one is within that margin. Signs are counted likewise. A percentage is null where the mean size is within the margin. Agreement between methods doesn't show that they're right.", "quantities": [{"quantity": "the vertical ionisation energy, in eV", "methods_and_checks": ["Single points in PySCF, in a triple-zeta basis with diffuse functions (quadruple zeta for CCSD(T)), on ωB97X-D3(BJ) structures, with a shared spin–orbit shift and, unless the value is vertical, zero-point energy. A member may never have been made. The check that follows covers only the members that are marked as within it. On 24 measured vertical ionisation energies of transition metals' compounds (d⁰ and d¹⁰ halides and oxides, metallocenes and two carbonyls), ωB97M-V is off by a mean of 0.22 eV (2.3%), which passes the limit of 5% that was set beforehand, as do its trends."], "members": [{"member": "MoCpH(CO)3 (X = H)", "ωB97M-V": 7.88, "PBE0-D3(BJ)": 8.0, "r²SCAN-D4": 8.06, "B2GP-PLYP-D3(BJ)": 8.09}, {"member": "MoCpMe(CO)3 (X = Me)", "ωB97M-V": 7.65, "PBE0-D3(BJ)": 7.75, "r²SCAN-D4": 7.79, "B2GP-PLYP-D3(BJ)": 7.84}, {"member": "MoCpCl(CO)3 (X = Cl)", "ωB97M-V": 7.9, "PBE0-D3(BJ)": 7.93, "r²SCAN-D4": 7.92, "B2GP-PLYP-D3(BJ)": 8.01}], "agreement": {"margin": 0.05, "all methods": {"on_each_member's_sign": {"agree": 3, "disagree": 0}, "on_each_pair's_order": {"agree": 2, "disagree": 0, "too_close_to_tell": 1}}, "PBE0-D3(BJ) against ωB97M-V": {"on_each_member's_sign": {"agree": 3, "disagree": 0}, "on_each_pair's_order": {"agree": 2, "disagree": 0, "too_close_to_tell": 1}, "mean_difference": 0.0833, "mean_absolute_difference_as_percent_of_the_mean_size": 1.1, "mean_absolute_difference_in_changes_between_members_as_percent_of_their_mean_size": 36.0}, "r²SCAN-D4 against ωB97M-V": {"on_each_member's_sign": {"agree": 3, "disagree": 0}, "on_each_pair's_order": {"agree": 2, "disagree": 0, "too_close_to_tell": 1}, "mean_difference": 0.113, "mean_absolute_difference_as_percent_of_the_mean_size": 1.5, "mean_absolute_difference_in_changes_between_members_as_percent_of_their_mean_size": 64.0}, "B2GP-PLYP-D3(BJ) against ωB97M-V": {"on_each_member's_sign": {"agree": 3, "disagree": 0}, "on_each_pair's_order": {"agree": 2, "disagree": 0, "too_close_to_tell": 1}, "mean_difference": 0.17, "mean_absolute_difference_as_percent_of_the_mean_size": 2.2, "mean_absolute_difference_in_changes_between_members_as_percent_of_their_mean_size": 40.0}}}, {"quantity": "the adiabatic ionisation energy, in eV", "methods_and_checks": ["Single points in PySCF, in a triple-zeta basis with diffuse functions (quadruple zeta for CCSD(T)), on ωB97X-D3(BJ) structures, with a shared spin–orbit shift and, unless the value is vertical, zero-point energy. A member may never have been made. Each ion has the lowest form that any start reached. Other isomers weren't searched for, and may lie lower. The check that follows covers only the members that are marked as within it. On 23 measured adiabatic ionisation energies of transition metals' compounds (small oxides, carbonyls, Cp compounds and three monofluorides), ωB97M-V is off by a mean of 0.22 eV (2.9%), which passes the limit of 5% that was set beforehand, as do its trends."], "members": [{"member": "MoCpH(CO)3 (X = H)", "ωB97M-V": 7.43, "PBE0-D3(BJ)": 7.68, "r²SCAN-D4": 7.78, "B2GP-PLYP-D3(BJ)": 7.75}, {"member": "MoCpMe(CO)3 (X = Me)", "ωB97M-V": 7.21, "PBE0-D3(BJ)": 7.42, "r²SCAN-D4": 7.51, "B2GP-PLYP-D3(BJ)": 7.52}, {"member": "MoCpCl(CO)3 (X = Cl)", "ωB97M-V": 7.34, "PBE0-D3(BJ)": 7.5, "r²SCAN-D4": 7.56, "B2GP-PLYP-D3(BJ)": 7.58}], "agreement": {"margin": 0.05, "all methods": {"on_each_member's_sign": {"agree": 3, "disagree": 0}, "on_each_pair's_order": {"agree": 2, "disagree": 0, "too_close_to_tell": 1}}, "PBE0-D3(BJ) against ωB97M-V": {"on_each_member's_sign": {"agree": 3, "disagree": 0}, "on_each_pair's_order": {"agree": 3, "disagree": 0}, "mean_difference": 0.207, "mean_absolute_difference_as_percent_of_the_mean_size": 2.8, "mean_absolute_difference_in_changes_between_members_as_percent_of_their_mean_size": 40.9}, "r²SCAN-D4 against ωB97M-V": {"on_each_member's_sign": {"agree": 3, "disagree": 0}, "on_each_pair's_order": {"agree": 2, "disagree": 0, "too_close_to_tell": 1}, "mean_difference": 0.29, "mean_absolute_difference_as_percent_of_the_mean_size": 4.0, "mean_absolute_difference_in_changes_between_members_as_percent_of_their_mean_size": 59.1}, "B2GP-PLYP-D3(BJ) against ωB97M-V": {"on_each_member's_sign": {"agree": 3, "disagree": 0}, "on_each_pair's_order": {"agree": 3, "disagree": 0}, "mean_difference": 0.29, "mean_absolute_difference_as_percent_of_the_mean_size": 4.0, "mean_absolute_difference_in_changes_between_members_as_percent_of_their_mean_size": 36.4}}}, {"quantity": "the adiabatic electron affinity, in eV", "methods_and_checks": ["Single points in PySCF, in a triple-zeta basis with diffuse functions (quadruple zeta for CCSD(T)), on ωB97X-D3(BJ) structures, with a shared spin–orbit shift and, unless the value is vertical, zero-point energy. A member may never have been made. Each ion has the lowest form that any start reached. Other isomers weren't searched for, and may lie lower. The check that follows covers only the members that are marked as within it. On 36 measured adiabatic electron affinities of transition metals' compounds (mostly oxides and carbonyls, with only two halides), ωB97M-V is off by a mean of 0.20 eV (9.8%), which passes the limit of 12% that was set beforehand, as do its trends."], "members": [{"member": "MoCpH(CO)3 (X = H)", "ωB97M-V": 0.3, "PBE0-D3(BJ)": 0.48, "r²SCAN-D4": 0.67}, {"member": "MoCpMe(CO)3 (X = Me)", "note": "MoCpMe(CO)3⁻ has 1 new C–C contact at a bonding distance (1.54 Å). So this value isn't comparable with an intact ion's.", "ωB97M-V": 0.76, "PBE0-D3(BJ)": 0.96, "r²SCAN-D4": 1.03, "B2GP-PLYP-D3(BJ)": 0.72}, {"member": "MoCpCl(CO)3 (X = Cl)", "ωB97M-V": 1.47, "PBE0-D3(BJ)": 1.65, "r²SCAN-D4": 1.83, "B2GP-PLYP-D3(BJ)": 1.64}]}, {"quantity": "the peak of the total cross section for ionisation by electrons, in Å²", "methods_and_checks": ["The binary-encounter-Bethe (BEB) model, on PySCF's Hartree–Fock orbitals with its threshold moved to DFT's ionisation energy, or on G₀W₀'s levels from ωB97X-D3(BJ). Both have core potentials beyond Ne. On 1 measured peak cross section of a transition metal's compound, BEB on Hartree–Fock's levels is off by 0.30 Å² (2.0%), but that is too few to judge."], "members": [{"member": "MoCpH(CO)3 (X = H)", "BEB on Hartree–Fock's levels": 23.0, "BEB on G₀W₀'s levels": 26.9}, {"member": "MoCpMe(CO)3 (X = Me)", "BEB on Hartree–Fock's levels": 25.9, "BEB on G₀W₀'s levels": 30.2}, {"member": "MoCpCl(CO)3 (X = Cl)", "BEB on Hartree–Fock's levels": 25.5, "BEB on G₀W₀'s levels": 30.0}], "agreement": {"BEB on G₀W₀'s levels against BEB on Hartree–Fock's levels": {"on_each_member's_sign": {"agree": 3, "disagree": 0}, "on_each_pair's_order": {"agree": 3, "disagree": 0}, "mean_difference": 4.23, "mean_absolute_difference_as_percent_of_the_mean_size": 17.1, "mean_absolute_difference_in_changes_between_members_as_percent_of_their_mean_size": 20.7}}}, {"quantity": "the mean static electronic polarisability, in Å³", "methods_and_checks": ["ωB97M-V without its VV10 term, in PySCF, with all electrons in x2c-TZVPPall and diffuse functions. The polarisability is the electronic part alone, from the dipole in small static fields. The check that follows covers only the members that are marked as within it. On 16 measured polarisabilities (of hydrides, halides, three metallocenes and OsO4), ωB97M-V is off by a mean of 0.31 Å³ (3.6%), which passes the limit of 6% that was set beforehand, as do its trends."], "members": [{"member": "MoCpH(CO)3 (X = H)", "ωB97M-V": 20.2}, {"member": "MoCpMe(CO)3 (X = Me)", "ωB97M-V": 22.3}, {"member": "MoCpCl(CO)3 (X = Cl)", "ωB97M-V": 22.2}]}]}